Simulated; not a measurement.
{"material": "amorphous SiO₂/largely crystalline HfO₂ with an oxide layer of 50% Ge and 50% La, at 3.6×10¹⁴ cations/cm²", "family": "thinner and thicker dipole layers between amorphous silica and largely crystalline hafnia", "design": {"dopant": "La", "codopant": "Ge", "share": 50, "cations": 4}, "added_cations_1e14_per_cm2": {"Ge": 1.81, "La": 1.81}, "method": "Learned potentials made this structure. NEP89 quenched the two films, and PET-MAD relaxed them, and then, with every mass set to 25 u, melted the middle of the stack at 5000 K, held it at 3200 K for 4.5 ps, cooled it to 1400 K in 9 ps and then to 100 K, and relaxed it. r²SCAN at 500 eV (PAW, Γ point, dipole correction) then relaxed it for up to 12 steps, towards 0.12 eV/Å. Atoms tagged 0 stayed where the potentials put them, and those tagged 2 moved as one body. The undoped stacks' and crystalline oxides' values were calculated beforehand in the DFT code, with the same PAW files. A threshold shift is the vacuum step of a blank, which is the same stack with a layer of HfO₂, less this stack's. The blank's layer has as many cations as this one. What HSE06 adds to the blank is taken from a blank with eight. No cell was tested for whether bonds still join the silica to the hafnia.", "check_against_measurements": "At this dose the method failed its check. With La, Al and Y, mean shifts from the blank were 0.165 V off, where predicting no shift gives 0.166, though the three came out in the measured order. From the stack with no layer, which wasn't the check's zero, they were 0.05 V off. The measured values were interpolated or scaled from other doses, and the other elements and quantities are unchecked at this one. No measured shift was compared for Ge. Measured with La alone, in other stacks: −55 mV for each 10¹⁴/cm² (Suarez-Segovia et al., IEEE Electron Device Letters), and −0.35 V from a cap of unknown dose (Sato et al., VLSI Symposium 2008).", "limits": "There is no silicon channel, gate metal or fixed charge, and the layer was put at the interface by hand. The potentials have no explicit long-range electrostatics. PET-MAD's energies favour large dipoles more than r²SCAN's do, so it probably exaggerates differences between layers. The slab's free faces can set its gap. The melt's height is fixed by an assumed volume for each oxide, which the added thickness mostly repeats.", "note": "This is one small glass. Its step scatters from glass to glass by 0.6 to 1.2 V, depending on the layer, so only the mean of many is a prediction. A state's shares are as the DFT code divides it among the atoms, and another division would give other shares.", "zero_of_the_shifts": "The blank only adds HfO₂ to HfO₂, which should shift nothing, yet its vacuum step lies 0.21 ± 0.05 V from that of the stack with no layer, for an unknown cause. So the zero of these shifts is unsure by about that much, and those from the blank were mostly more negative than the measured ones.", "threshold_shift_of_all_cells_V": {"mean": -0.225, "standard_error": 0.069, "cells": 127, "mean_from_the_stack_with_no_layer": -0.007}, "r2SCAN": {"vacuum_step_hafnia_less_silica_eV": -2.115, "slab_gap_eV": 3.196, "highest_filled_state_shares": {"Si": 0.04, "O": 0.94, "Hf": 0.01, "Ge": 0.0, "La": 0.01}, "lowest_empty_state_shares": {"Si": 0.0, "O": 0.42, "Hf": 0.58, "Ge": 0.0, "La": 0.0}, "threshold_shift_V": 0.294, "largest_force_left_eV_per_angstrom": 0.089, "dopants": {"Ge": {"effective_coordination_number": 3.97, "oxygen_bond_angstrom": 1.767, "share_of_its_oxygens_on_Si": 0.29, "share_of_its_oxygens_on_Hf": 0.57}, "La": {"effective_coordination_number": 5.22, "oxygen_bond_angstrom": 2.427, "share_of_its_oxygens_on_Si": 0.5, "share_of_its_oxygens_on_Hf": 0.58}}, "Si_O_Si_bridges": 44, "oxygens_on_one_Si": 8, "O_O_bonds": 0}, "structure_from_the_learned_potentials": {"cell_angstrom": [10.5, 10.5, 28.0], "elements": "Si Si Si O O O O O Si O O O O O O O O O Si O Si O O O Si O O O O O Si O Si O O Si Si O Si Si Si O O O Si O O O Si O O Si O Si Si O O O O O O O O Si O O O Si Si O Si Si Hf O O Hf Hf O Hf O O O O O O Hf O Hf O Hf Hf O O Hf Hf O O O O Hf O O Hf O O O O Hf Hf Hf O Hf O O O O O Hf O O O O O Hf O Hf Hf O Hf O O O Hf O Hf O O O O O Hf O O O O O O Ge O O O La Ge O La", "tags": "10100011001001011011010010101011010110001111011001101101000110010101100012212221222112122222121212221112112111221111212111212122111122222121112111111111111", "positions_angstrom": [[4.111, 8.153, 12.582], [5.356, 6.507, 5.954], [5.52, 1.62, 9.313], [4.18, 5.397, 5.793], [1.628, 4.806, 5.722], [1.114, 8.47, 7.888], [4.727, 2.518, 10.393], [5.154, 3.951, 12.678], [8.049, 5.33, 6.166], [6.78, 2.412, 8.619], [0.776, 1.85, 12.871], [6.089, 2.103, 6.102], [2.906, 4.525, 8.017], [3.281, 1.954, 12.542], [0.042, 10.028, 6.09], [8.763, 2.74, 13.227], [6.841, 5.612, 10.938], [6.75, 5.894, 5.361], [2.977, 5.593, 9.258], [4.805, 9.54, 12.14], [1.043, 8.726, 6.296], [5.462, 7.721, 9.922], [2.514, 9.02, 5.737], [9.442, 9.755, 8.422], [0.539, 1.877, 9.57], [4.476, 9.098, 7.64], [2.782, 7.881, 11.684], [7.927, 3.803, 6.674], [1.931, 10.116, 12.501], [8.487, 1.21, 6.871], [0.39, 4.603, 10.314], [1.772, 1.186, 10.394], [0.017, 8.71, 9.046], [0.109, 4.106, 11.831], [3.513, 2.834, 6.08], [1.985, 1.144, 11.998], [9.996, 2.628, 12.183], [0.571, 7.324, 5.636], [4.574, 1.642, 6.454], [4.758, 7.742, 8.474], [4.765, 2.585, 12.035], [9.799, 1.871, 10.7], [6.077, 0.294, 10.144], [5.836, 1.428, 12.463], [0.358, 5.767, 6.075], [0.95, 3.403, 9.406], [0.74, 9.125, 10.416], [5.62, 6.753, 7.537], [9.351, 6.058, 8.6], [1.588, 5.685, 10.14], [9.391, 4.972, 9.786], [4.083, 9.208, 6.06], [4.229, 5.352, 10.262], [0.044, 6.834, 13.925], [9.804, 0.37, 7.294], [9.613, 7.434, 9.373], [4.896, 7.964, 5.335], [0.142, 5.61, 7.695], [4.504, 1.344, 8.058], [7.386, 9.839, 12.489], [1.459, 6.028, 14.124], [0.369, 1.413, 7.998], [4.37, 0.25, 5.636], [5.44, 6.309, 10.81], [9.456, 5.36, 5.339], [0.337, 7.976, 12.765], [3.315, 7.041, 8.641], [1.402, 8.72, 11.832], [6.064, 10.493, 11.765], [8.207, 6.273, 7.486], [3.06, 4.377, 6.394], [7.349, 2.369, 7.083], [6.425, 7.444, 16.785], [9.882, 5.235, 22.609], [6.385, 8.042, 22.664], [4.84, 9.068, 19.024], [1.135, 9.193, 22.233], [9.884, 10.485, 22.61], [8.132, 3.943, 22.238], [1.46, 10.18, 15.455], [1.134, 7.723, 20.843], [1.132, 5.199, 20.651], [2.882, 5.236, 22.604], [6.864, 8.197, 14.841], [9.228, 10.126, 14.711], [2.884, 1.36, 21.134], [3.996, 0.705, 15.841], [8.135, 9.192, 22.238], [6.38, 2.793, 22.665], [6.382, 1.356, 21.14], [1.133, 3.943, 22.232], [8.131, 2.472, 20.851], [6.298, 0.07, 18.718], [2.884, 6.61, 21.134], [8.768, 5.146, 18.42], [4.642, 10.449, 20.652], [4.791, 6.341, 16.072], [2.884, 8.046, 22.66], [4.639, 5.2, 20.653], [4.634, 3.943, 22.235], [1.38, 5.289, 16.898], [8.166, 1.12, 17.08], [1.367, 7.979, 18.433], [8.134, 7.722, 20.848], [10.32, 7.672, 15.341], [3.591, 4.096, 15.392], [8.132, 5.196, 20.654], [2.735, 5.93, 15.611], [3.27, 9.315, 15.743], [1.982, 4.503, 18.559], [4.636, 7.724, 20.846], [9.881, 1.357, 21.137], [2.277, 7.788, 16.624], [5.007, 9.111, 16.953], [9.959, 6.702, 18.919], [6.036, 7.513, 18.882], [8.132, 10.447, 20.655], [5.875, 0.713, 16.731], [6.383, 5.233, 22.612], [6.801, 3.725, 15.142], [9.226, 6.004, 13.647], [7.01, 5.575, 17.401], [1.132, 10.449, 20.65], [8.271, 2.391, 15.264], [9.886, 8.045, 22.661], [5.282, 4.317, 16.629], [4.637, 9.193, 22.235], [1.131, 2.472, 20.843], [10.181, 2.388, 17.663], [10.263, 3.938, 18.945], [1.683, 2.603, 17.64], [2.56, 6.52, 19.072], [6.385, 6.607, 21.138], [4.634, 2.474, 20.845], [9.882, 6.608, 21.136], [6.384, 10.483, 22.613], [2.885, 10.486, 22.603], [10.315, 2.147, 15.633], [2.881, 2.796, 22.658], [8.786, 3.72, 16.943], [8.419, 10.185, 18.44], [5.67, 2.482, 17.334], [9.884, 2.795, 22.662], [9.826, 1.059, 19.094], [6.872, 0.686, 14.938], [3.671, 8.253, 14.153], [3.858, 4.37, 18.05], [7.578, 9.658, 14.242], [10.392, 9.385, 17.556], [5.088, 6.878, 12.348], [2.867, 9.241, 18.772], [2.143, 2.227, 15.282], [10.416, 9.349, 15.764], [7.874, 8.725, 17.276], [7.176, 5.083, 13.114]]}, "structure_after_r2SCAN": {"cell_angstrom": [10.5, 10.5, 28.0], "elements": "Si Si Si O O O O O Si O O O O O O O O O Si O Si O O O Si O O O O O Si O Si O O Si Si O Si Si Si O O O Si O O O Si O O Si O Si Si O O O O O O O O Si O O O Si Si O Si Si Hf O O Hf Hf O Hf O O O O O O Hf O Hf O Hf Hf O O Hf Hf O O O O Hf O O Hf O O O O Hf Hf Hf O Hf O O O O O Hf O O O O O Hf O Hf Hf O Hf O O O Hf O Hf O O O O O Hf O O O O O O Ge O O O La Ge O La", "tags": "10100011001001011011010010101011010110001111011001101101000110010101100012212221222112122222121212221112112111221111212111212122111122222121112111111111111", "positions_angstrom": [[4.226, 8.083, 12.502], [5.356, 6.507, 5.954], [5.532, 1.602, 9.292], [4.18, 5.397, 5.793], [1.628, 4.806, 5.722], [1.114, 8.47, 7.888], [4.756, 2.5, 10.375], [5.298, 3.937, 12.612], [8.049, 5.33, 6.166], [6.78, 2.412, 8.619], [0.876, 1.811, 12.805], [6.089, 2.103, 6.102], [2.906, 4.525, 8.017], [3.362, 1.976, 12.523], [0.042, 10.028, 6.09], [8.857, 2.723, 13.129], [6.916, 5.603, 10.761], [6.75, 5.894, 5.361], [2.999, 5.59, 9.248], [4.962, 9.479, 12.183], [1.043, 8.726, 6.296], [5.472, 7.72, 9.912], [2.514, 9.02, 5.737], [9.442, 9.755, 8.422], [0.613, 1.879, 9.537], [4.476, 9.098, 7.64], [2.91, 7.888, 11.566], [7.927, 3.803, 6.674], [2.096, 10.109, 12.412], [8.487, 1.21, 6.871], [0.434, 4.601, 10.277], [1.883, 1.216, 10.333], [0.017, 8.71, 9.046], [0.2, 4.071, 11.79], [3.513, 2.834, 6.08], [2.096, 1.14, 11.932], [10.103, 2.59, 12.121], [0.571, 7.324, 5.636], [4.574, 1.642, 6.454], [4.758, 7.742, 8.474], [4.859, 2.575, 12.002], [9.882, 1.83, 10.66], [6.083, 0.261, 10.091], [5.898, 1.39, 12.419], [0.358, 5.767, 6.075], [0.98, 3.411, 9.355], [0.794, 9.153, 10.377], [5.62, 6.753, 7.537], [9.351, 6.058, 8.6], [1.621, 5.689, 10.137], [9.423, 4.966, 9.785], [4.083, 9.208, 6.06], [4.271, 5.322, 10.215], [0.223, 6.807, 13.822], [9.804, 0.37, 7.294], [9.621, 7.431, 9.384], [4.896, 7.964, 5.335], [0.142, 5.61, 7.695], [4.504, 1.344, 8.058], [7.55, 9.881, 12.337], [1.636, 5.996, 13.954], [0.369, 1.413, 7.998], [4.37, 0.25, 5.636], [5.496, 6.269, 10.731], [9.456, 5.36, 5.339], [0.479, 7.975, 12.685], [3.315, 7.041, 8.641], [1.529, 8.724, 11.744], [6.158, 10.469, 11.705], [8.207, 6.273, 7.486], [3.06, 4.377, 6.394], [7.349, 2.369, 7.083], [6.644, 7.496, 16.603], [10.111, 5.288, 22.418], [6.614, 8.095, 22.473], [5.052, 9.113, 18.84], [1.365, 9.246, 22.042], [10.113, 10.538, 22.419], [8.362, 3.996, 22.047], [1.638, 10.192, 15.29], [1.363, 7.776, 20.652], [1.361, 5.252, 20.46], [3.112, 5.289, 22.414], [7.016, 8.255, 14.661], [9.44, 10.104, 14.511], [3.113, 1.413, 20.944], [4.176, 0.732, 15.657], [8.365, 9.245, 22.047], [6.61, 2.846, 22.474], [6.612, 1.409, 20.949], [1.362, 3.996, 22.042], [8.36, 2.525, 20.66], [6.506, 0.132, 18.538], [3.114, 6.662, 20.944], [9.003, 5.221, 18.225], [4.871, 10.502, 20.461], [5.03, 6.394, 15.902], [3.114, 8.099, 22.469], [4.868, 5.253, 20.462], [4.863, 3.996, 22.044], [1.636, 5.367, 16.717], [8.397, 1.188, 16.929], [1.576, 8.029, 18.263], [8.364, 7.775, 20.658], [10.538, 7.647, 15.245], [3.803, 4.175, 15.225], [8.362, 5.249, 20.464], [2.974, 6.026, 15.393], [3.444, 9.35, 15.569], [2.226, 4.564, 18.366], [4.865, 7.777, 20.656], [10.111, 1.41, 20.946], [2.512, 7.839, 16.489], [5.191, 9.142, 16.782], [10.203, 6.774, 18.744], [6.276, 7.574, 18.711], [8.362, 10.5, 20.464], [6.039, 0.744, 16.548], [6.612, 5.286, 22.421], [6.997, 3.82, 14.986], [9.4, 5.978, 13.564], [7.244, 5.642, 17.226], [1.361, 10.502, 20.46], [8.45, 2.465, 15.169], [10.116, 8.098, 22.47], [5.502, 4.382, 16.438], [4.866, 9.246, 22.044], [1.361, 2.525, 20.653], [10.407, 2.445, 17.503], [10.478, 4.005, 18.774], [1.898, 2.656, 17.458], [2.796, 6.572, 18.896], [6.614, 6.66, 20.948], [4.863, 2.527, 20.654], [10.112, 6.661, 20.946], [6.613, 10.536, 22.423], [3.114, 10.539, 22.412], [10.505, 2.22, 15.475], [3.111, 2.848, 22.468], [8.991, 3.779, 16.788], [8.632, 10.248, 18.253], [5.899, 2.525, 17.119], [10.113, 2.848, 22.471], [10.064, 1.096, 18.914], [7.086, 0.721, 14.805], [3.738, 8.106, 14.069], [4.096, 4.403, 17.89], [7.771, 9.7, 14.084], [10.598, 9.417, 17.388], [5.184, 6.799, 12.285], [3.079, 9.294, 18.632], [2.346, 2.31, 15.107], [10.599, 9.345, 15.595], [8.076, 8.824, 17.049], [7.382, 5.055, 12.911]]}, "run_times": ["melt and quench of 2 cells with the learned potential PET-MAD, 64 runs (155 atoms): 2,180 to 5,433 s each on 4 vCPUs (AMD EPYC, Intel Xeon).", "r²SCAN relaxation, 128 runs (155 atoms): 104 to 811 s each on 16 vCPUs (AMD EPYC, Intel Xeon).", "HSE06 single point, 4 runs (155 atoms): 494 to 588 s each on 16 vCPUs (AMD EPYC)."]}